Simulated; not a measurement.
{"formula": "BaCuP", "space_group": "P-6m2", "property": "electric field gradients and quadrupole couplings", "method": {"name": "r²SCAN", "program": "dft", "known_error": "In our tests on 74 crystals, 83 quadrupole couplings of various elements lay typically 10% from the measured ones, and within 25% four times in five, though small ones can be far off."}, "notes": ["The gradients are for atoms at rest. Vzz is the tensor's principal value of largest size. A coupling is the size of eQVzz/h, for the isotope's tabulated quadrupole moment Q (Stone, IAEA, INDC(NDS)-0833, 2021)."], "caution": "The crystal's structure or ground state is in some doubt; see the notes after the results.", "values": {"sites": {"Ba": {"Vzz_1e21_V_per_m2": -12.7, "asymmetry": 0.0, "isotope": "137Ba", "quadrupole_coupling_size_MHz": 72.2, "highest_NQR_line_MHz": 36.1}, "Cu": {"Vzz_1e21_V_per_m2": 13.4, "asymmetry": 0.0, "Vzz_axis": "along c", "isotope": "63Cu", "quadrupole_coupling_size_MHz": 71.4, "highest_NQR_line_MHz": 35.7}, "P": {"Vzz_1e21_V_per_m2": -2.31, "asymmetry": 0.0}}}, "structure": {"cell": {"a": 4.176, "c": 4.614}, "sites": [["Ba", "1a", 0, 0, 0], ["Cu", "1d", "1/3", "2/3", 0.5], ["P", "1f", "2/3", "1/3", 0.5]], "relaxed_in": "r²SCAN", "starting_structure": "a calculated one from the Open Quantum Materials Database"}, "ground_state": {"method": "r²SCAN", "program": "dft", "energy_above_hull_meV_per_atom": 0, "magnetic_order": "none"}, "notes_on_the_results": {"notes": ["By Löwdin's projections, Cu's d orbitals hold 9.75 electrons, and dxy + dx²−y² − (dxz + dyz)/2 − dz² is 0.00, with z along the axis of Vzz. These counts move charge from anions to cations, so they compare only between sites with like neighbours, and to about 0.03 electron. A positive imbalance makes Vzz more positive, but uneven p orbitals, which aren't counted, often outweigh it.", "The remaining notes are on the crystal's structure and ground state.", "In r²SCAN, a gap as narrow as this crystal's is often half the real one, or less."]}, "run_times": {"this_property": ["r²SCAN single point with electric field gradients (3 atoms, 648 k-points): 9 s on 4 vCPUs (AMD EPYC).", "r²SCAN single point (3 atoms, 648 k-points): 8 s on 4 vCPUs (AMD EPYC).", "Together these used 68 vCPU-seconds."]}}